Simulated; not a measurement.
{"material": "amorphous SiO₂/largely crystalline HfO₂ with an oxide layer of 75% Ag and 25% Ti", "family": "dipole layers between amorphous silica and largely crystalline hafnia", "design": {"dopant": "Ag", "codopant": "Ti", "share": 25}, "added_cations_1e14_per_cm2": {"Ag": 5.44, "Ti": 1.81}, "method": "Learned potentials made this structure. NEP89 quenched the two films, and PET-MAD relaxed them, and then, with every mass set to 25 u, melted the middle of the stack at 5000 K, held it at 3200 K for 4.5 ps, cooled it to 1400 K in 9 ps and then to 100 K, and relaxed it. r²SCAN at 500 eV (PAW, Γ point, dipole correction) then relaxed it for up to 12 steps, towards 0.12 eV/Å. Atoms tagged 0 stayed where the potentials put them, and those tagged 2 moved as one body. The undoped stacks' and crystalline oxides' values were calculated beforehand in the DFT code, with the same PAW files. A threshold shift is the vacuum step of a blank, which is the same stack with a layer of HfO₂, less this stack's.", "check_against_measurements": "This method missed its check: for six elements, differences between mean shifts were 0.32 V off, where 0.25 was allowed and predicting no change gives 0.44. That supports a large change's direction, and not its size. The other quantities are unchecked. No measured shift was compared for Ag. Measured with Ti alone, in other stacks: about +0.25 V for 1 nm of its oxide (Maeng et al., Applied Physics Letters 96, 082905, 2010).", "limits": "There is no silicon channel, gate metal or fixed charge, and the layer was put at the interface by hand. The potentials have no explicit long-range electrostatics. PET-MAD's energies favour large dipoles more than r²SCAN's do, so it probably exaggerates differences between layers. The slab's free faces can set its gap. The melt's height is fixed by an assumed volume for each oxide, which the added thickness mostly repeats.", "note": "This is one small glass. Its step scatters from glass to glass by 0.6 to 1.2 V, depending on the layer, so only the mean of many is a prediction. A state's shares are as the DFT code divides it among the atoms, and another division would give other shares.", "zero_of_the_shifts": "The blank only adds HfO₂ to HfO₂, which should shift nothing, yet its vacuum step lies 0.26 ± 0.05 V from that of the stack with no layer, for an unknown cause. So the zero of these shifts is unsure by about that much, and those from the blank were mostly more negative than the measured ones.", "threshold_shift_of_all_cells_V": {"mean": -0.882, "standard_error": 0.079, "cells": 122, "mean_from_the_stack_with_no_layer": -0.603}, "r2SCAN": {"vacuum_step_hafnia_less_silica_eV": -0.947, "slab_gap_eV": 1.686, "highest_filled_state_shares": {"O": 0.47, "Si": 0.01, "Hf": 0.02, "Ag": 0.5, "Ti": 0.0}, "lowest_empty_state_shares": {"O": 0.3, "Si": 0.01, "Hf": 0.03, "Ag": 0.66, "Ti": 0.0}, "threshold_shift_V": -0.405, "largest_force_left_eV_per_angstrom": 0.077, "dopants": {"Ag": {"effective_coordination_number": 2.79, "oxygen_bond_angstrom": 2.284, "share_of_its_oxygens_on_Si": 0.53, "share_of_its_oxygens_on_Hf": 0.47}, "Ti": {"effective_coordination_number": 4.24, "oxygen_bond_angstrom": 1.868, "share_of_its_oxygens_on_Si": 0.11, "share_of_its_oxygens_on_Hf": 0.89}}, "Si_O_Si_bridges": 47, "oxygens_on_one_Si": 3, "O_O_bonds": 0}, "structure_from_the_learned_potentials": {"cell_angstrom": [10.5, 10.5, 29.0], "elements": "O O O O Si O O Si O Si O Si O O O O O Si Si O O Si Si Si O Si O O O Si O O O Si Si O O O Si O Si O O Si O Si O O Si O O O O O Si O O O O O O Si O Si Si O O O Si O O Si O O Hf O O O O O Hf O Hf Hf O O O Hf Hf O Hf Hf O O Hf Hf O O O O O O O O O Hf O O Hf Hf O O O O O O O Hf O O O Hf Hf Hf O Hf Hf O O O Hf O O O Hf O O O Hf O Hf O Hf O O O O O Ag O O Ag O Ag Ag Ag Ag Ti Ti", "tags": "111010101100111010101010011111110101000001110000000000011001110011110001112212122212112122222111111122121221212212112121112111222212211221112122111111111111111", "positions_angstrom": [[2.899, 5.541, 11.77], [7.802, 8.372, 9.876], [9.747, 2.271, 12.305], [5.884, 2.443, 5.761], [0.666, 1.606, 11.816], [0.564, 1.267, 5.676], [7.206, 1.63, 12.414], [8.22, 1.629, 8.561], [8.462, 5.923, 9.716], [4.235, 5.162, 10.681], [4.979, 0.571, 7.527], [3.121, 4.092, 7.944], [6.714, 9.502, 11.986], [0.319, 9.096, 9.984], [1.435, 8.031, 12.128], [8.508, 2.124, 5.522], [9.232, 8.659, 12.094], [9.2, 8.319, 6.138], [1.437, 8.168, 9.253], [8.0, 7.351, 5.532], [5.668, 1.202, 9.93], [5.835, 0.018, 8.78], [7.742, 8.34, 11.495], [1.862, 1.843, 9.038], [3.276, 1.653, 5.892], [4.274, 7.898, 9.299], [8.422, 2.023, 10.091], [3.394, 4.888, 9.299], [0.27, 5.765, 12.351], [1.521, 6.404, 11.565], [8.002, 4.128, 11.653], [1.279, 6.691, 9.942], [7.012, 6.582, 7.809], [7.398, 5.449, 10.881], [3.934, 6.487, 6.431], [2.913, 8.764, 9.64], [9.583, 1.3, 7.758], [5.411, 6.386, 5.737], [4.66, 1.943, 6.711], [0.157, 7.94, 5.489], [6.974, 6.236, 6.208], [5.944, 0.048, 14.245], [3.164, 1.574, 9.966], [8.297, 2.523, 11.61], [1.915, 0.639, 7.947], [9.534, 1.0, 6.154], [1.792, 3.168, 8.076], [2.84, 7.321, 5.572], [8.152, 7.243, 8.77], [7.395, 0.229, 8.373], [2.162, 9.77, 5.686], [4.149, 7.168, 7.873], [7.429, 4.682, 5.89], [3.195, 5.057, 6.656], [1.643, 8.293, 6.069], [4.684, 0.929, 12.167], [4.466, 6.908, 10.519], [9.048, 9.944, 5.887], [7.467, 2.858, 7.803], [7.379, 6.784, 11.912], [4.399, 3.475, 11.259], [6.187, 0.392, 12.704], [4.41, 3.12, 7.8], [1.981, 0.748, 6.301], [4.488, 1.942, 10.808], [0.712, 1.831, 10.19], [5.407, 9.05, 9.194], [1.872, 2.203, 12.672], [7.337, 3.072, 6.195], [9.196, 7.953, 7.741], [1.437, 8.235, 7.666], [0.228, 9.049, 11.613], [4.051, 3.411, 19.746], [0.61, 8.655, 19.869], [2.293, 0.554, 23.083], [0.54, 6.952, 23.507], [6.538, 5.72, 17.54], [2.296, 9.801, 21.499], [7.384, 0.627, 19.282], [5.794, 9.808, 21.495], [9.292, 0.555, 23.081], [5.793, 7.281, 21.696], [9.29, 10.049, 19.364], [5.793, 0.558, 23.08], [7.442, 1.514, 16.194], [9.487, 0.963, 17.887], [5.793, 2.031, 21.69], [7.782, 2.149, 18.05], [7.544, 8.395, 21.979], [7.544, 4.512, 23.452], [5.793, 5.807, 23.084], [0.545, 3.14, 21.981], [4.044, 4.512, 23.456], [0.549, 5.944, 19.747], [7.622, 7.508, 18.004], [0.633, 2.055, 18.35], [5.264, 0.411, 17.39], [4.141, 5.896, 19.164], [7.292, 9.006, 16.544], [4.264, 6.251, 16.278], [0.543, 4.51, 23.452], [9.294, 7.276, 21.686], [0.611, 0.643, 19.762], [7.546, 6.955, 23.506], [7.525, 8.677, 19.73], [7.544, 3.144, 21.978], [2.293, 7.273, 21.693], [9.466, 8.666, 17.945], [4.042, 8.393, 21.983], [9.288, 4.884, 19.408], [7.544, 9.762, 23.454], [0.542, 9.76, 23.45], [9.355, 6.219, 17.777], [2.293, 2.023, 21.691], [4.088, 0.705, 19.556], [3.963, 8.69, 19.912], [4.041, 6.953, 23.511], [5.962, 4.785, 19.366], [9.294, 2.026, 21.692], [9.446, 3.469, 17.854], [5.49, 8.115, 18.068], [2.318, 4.772, 19.355], [4.043, 3.144, 21.981], [5.572, 4.69, 16.108], [7.59, 6.01, 19.713], [2.37, 9.981, 19.372], [2.293, 5.804, 23.084], [5.793, 4.559, 21.497], [4.043, 1.703, 23.507], [4.045, 9.762, 23.456], [3.981, 2.112, 18.008], [7.542, 1.705, 23.505], [9.291, 9.804, 21.496], [0.567, 3.413, 19.866], [5.63, 9.831, 19.292], [9.294, 4.553, 21.495], [0.543, 1.702, 23.51], [2.363, 8.496, 17.871], [0.557, 7.365, 18.304], [6.99, 4.874, 14.8], [9.293, 5.806, 23.078], [7.611, 3.429, 19.793], [0.544, 8.39, 21.978], [2.296, 4.552, 21.5], [5.929, 5.08, 10.415], [0.626, 0.005, 12.166], [2.025, 6.038, 17.706], [2.256, 0.898, 17.788], [2.283, 4.738, 15.84], [4.243, 3.065, 15.981], [2.242, 3.376, 17.886], [0.924, 4.083, 13.475], [5.89, 3.302, 17.843], [8.686, 4.416, 16.04], [3.147, 2.57, 14.293], [3.231, 9.676, 11.872], [8.84, 5.555, 13.601], [6.488, 0.006, 16.017], [3.855, 7.211, 17.829]]}, "structure_after_r2SCAN": {"cell_angstrom": [10.5, 10.5, 29.0], "elements": "O O O O Si O O Si O Si O Si O O O O O Si Si O O Si Si Si O Si O O O Si O O O Si Si O O O Si O Si O O Si O Si O O Si O O O O O Si O O O O O O Si O Si Si O O O Si O O Si O O Hf O O O O O Hf O Hf Hf O O O Hf Hf O Hf Hf O O Hf Hf O O O O O O O O O Hf O O Hf Hf O O O O O O O Hf O O O Hf Hf Hf O Hf Hf O O O Hf O O O Hf O O O Hf O Hf O Hf O O O O O Ag O O Ag O Ag Ag Ag Ag Ti Ti", "tags": "111010101100111010101010011111110101000001110000000000011001110011110001112212122212112122222111111122121221212212112121112111222212211221112122111111111111111", "positions_angstrom": [[3.013, 5.557, 11.784], [7.832, 8.376, 9.869], [9.802, 2.266, 12.312], [5.884, 2.443, 5.761], [0.725, 1.596, 11.841], [0.564, 1.267, 5.676], [7.241, 1.665, 12.358], [8.22, 1.629, 8.561], [8.493, 5.927, 9.7], [4.293, 5.154, 10.668], [4.979, 0.571, 7.527], [3.121, 4.092, 7.944], [6.756, 9.514, 11.929], [0.357, 9.066, 9.999], [1.46, 7.975, 12.135], [8.508, 2.124, 5.522], [9.272, 8.636, 12.093], [9.2, 8.319, 6.138], [1.486, 8.176, 9.248], [8.0, 7.351, 5.532], [5.681, 1.193, 9.93], [5.835, 0.018, 8.78], [7.78, 8.335, 11.482], [1.862, 1.843, 9.038], [3.276, 1.653, 5.892], [4.302, 7.903, 9.29], [8.474, 2.021, 10.079], [3.42, 4.861, 9.31], [0.396, 5.604, 12.172], [1.622, 6.376, 11.513], [8.074, 4.134, 11.613], [1.397, 6.686, 9.903], [7.012, 6.582, 7.809], [7.441, 5.446, 10.869], [3.934, 6.487, 6.431], [2.955, 8.787, 9.64], [9.583, 1.3, 7.758], [5.411, 6.386, 5.737], [4.66, 1.943, 6.711], [0.157, 7.94, 5.489], [6.974, 6.236, 6.208], [6.138, 0.077, 14.199], [3.185, 1.596, 9.953], [8.371, 2.538, 11.592], [1.915, 0.639, 7.947], [9.534, 1.0, 6.154], [1.792, 3.168, 8.076], [2.84, 7.321, 5.572], [8.152, 7.243, 8.77], [7.395, 0.229, 8.373], [2.162, 9.77, 5.686], [4.149, 7.168, 7.873], [7.429, 4.682, 5.89], [3.195, 5.057, 6.656], [1.643, 8.293, 6.069], [4.725, 0.912, 12.161], [4.526, 6.902, 10.488], [9.048, 9.944, 5.887], [7.467, 2.858, 7.803], [7.411, 6.782, 11.894], [4.452, 3.462, 11.278], [6.26, 0.409, 12.648], [4.41, 3.12, 7.8], [1.981, 0.748, 6.301], [4.507, 1.936, 10.804], [0.742, 1.798, 10.209], [5.44, 9.043, 9.18], [1.933, 2.207, 12.682], [7.337, 3.072, 6.195], [9.196, 7.953, 7.741], [1.437, 8.235, 7.666], [0.274, 9.027, 11.626], [4.75, 3.532, 19.463], [1.308, 8.779, 19.564], [2.999, 0.683, 22.79], [1.247, 7.082, 23.215], [7.241, 5.795, 17.241], [3.003, 9.93, 21.206], [8.09, 0.743, 19.003], [6.5, 9.937, 21.203], [9.998, 0.684, 22.788], [6.5, 7.41, 21.404], [9.986, 10.157, 19.073], [6.499, 0.687, 22.787], [8.096, 1.584, 15.881], [10.174, 1.064, 17.595], [6.499, 2.16, 21.397], [8.461, 2.232, 17.737], [8.25, 8.524, 21.686], [8.25, 4.641, 23.16], [6.499, 5.936, 22.792], [1.251, 3.269, 21.688], [4.751, 4.64, 23.163], [1.229, 6.068, 19.458], [8.307, 7.607, 17.718], [1.321, 2.162, 18.064], [5.984, 0.517, 17.187], [4.838, 6.002, 18.874], [7.965, 9.088, 16.233], [4.929, 6.367, 16.0], [1.249, 4.639, 23.16], [10.0, 7.405, 21.394], [1.303, 0.768, 19.47], [8.252, 7.084, 23.214], [8.224, 8.796, 19.44], [8.25, 3.274, 21.686], [2.999, 7.402, 21.4], [10.141, 8.765, 17.661], [4.748, 8.522, 21.69], [9.975, 4.993, 19.116], [8.25, 9.891, 23.162], [1.248, 9.889, 23.157], [10.039, 6.311, 17.478], [3.0, 2.152, 21.399], [4.771, 0.824, 19.295], [4.659, 8.802, 19.618], [4.747, 7.082, 23.218], [6.663, 4.897, 19.076], [10.001, 2.155, 21.399], [10.121, 3.555, 17.566], [6.198, 8.212, 17.8], [3.008, 4.891, 19.074], [4.749, 3.273, 21.688], [6.192, 4.768, 15.844], [8.28, 6.132, 19.424], [3.064, 10.096, 19.081], [2.999, 5.933, 22.792], [6.499, 4.688, 21.205], [4.749, 1.832, 23.214], [4.751, 9.891, 23.164], [4.661, 2.227, 17.757], [8.248, 1.834, 23.212], [9.997, 9.933, 21.204], [1.255, 3.536, 19.569], [6.332, 9.937, 19.034], [10.0, 4.682, 21.202], [1.249, 1.83, 23.218], [3.067, 8.607, 17.583], [1.243, 7.473, 18.014], [7.588, 4.885, 14.55], [9.999, 5.935, 22.786], [8.302, 3.545, 19.479], [1.25, 8.519, 21.686], [3.002, 4.681, 21.207], [5.975, 5.06, 10.408], [0.686, -0.017, 12.179], [2.714, 6.149, 17.435], [2.953, 1.002, 17.503], [2.928, 4.895, 15.547], [4.828, 3.171, 15.667], [2.938, 3.488, 17.621], [1.044, 4.062, 13.628], [6.547, 3.392, 17.535], [9.484, 4.514, 15.72], [3.514, 2.635, 14.093], [3.264, 9.637, 11.928], [9.167, 5.65, 13.373], [7.109, 0.085, 15.782], [4.555, 7.329, 17.547]]}, "run_times": ["melt and quench of 2 cells with the learned potential PET-MAD, 64 runs (159 atoms): 2,038 to 5,096 s each on 4 vCPUs (AMD EPYC, Intel Xeon).", "r²SCAN relaxation, 122 runs (159 atoms): 91 to 1,051 s each on 16 vCPUs (AMD EPYC, Intel Xeon).", "HSE06 single point, 4 runs (159 atoms): 439 to 852 s each on 16 vCPUs (AMD EPYC, Intel Xeon)."]}